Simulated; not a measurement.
{"formula": "K4IO6", "space_group": "R-3c", "property": "orbital make-up of the electronic states", "method": {"name": "r²SCAN, with Löwdin's projections of the states", "program": "our DFT code", "known_error": "In our tests on 61 crystals, our DFT code and VASP agreed within 0.05 eV on a centre and 1 point on a share nine times in ten, but another choice of orbitals often changes a share by 10 to 60% of itself, and typically moves a centre by 0.1 eV, or by 0.3 for an early metal's d and 0.7 for a metal's p."}, "notes": ["Our DFT code projects the states on free atoms' orbitals, made orthogonal by Löwdin's method, and our own script averages over energy, so counts and shares are approximate.", "A shell's centre is the mean energy of the middle 80% of its filled states, over all its element's atoms, and its marks are the means around their 10% and 90% points. Its count includes its share of the bonds, so a formally empty shell has one too.", "What a shell has below the lowest energy that is counted, as in the 2s bands of N, O and F, is left out, so its count can be short.", "Energies are from the Fermi level, and states are counted down to −12 eV, or −17 for K 3p. A shell may have gaps between its marks, so its centre is a mean and needn't be a level. Weight in a distant band can pull a mark far out, and the centre too.", "Densities of states are of both spins, and are converged to about 5%, except beside narrow peaks and in dips. Those at the Fermi level are averaged over about 0.1 eV, so beside a steep edge they take in its tail.", "The empty d shell of K isn't projected on, though those of Ca, Sr and Ba are. So the other atoms' figures take in part of that weight, and can read up to about a fifth higher than they would beside one of those three.", "The rest of the states lies in shells that aren't named, such as most elements' outer s, or in no orbital, as between the atoms. Most metals' empty p shells aren't projected on, so their neighbours' counts and shares take in part of that weight.", "These states are calculated without spin–orbit coupling, which would split I 5p.", "The remaining notes are on the crystal's structure and ground state.", "Without a U, r²SCAN can turn an insulating oxide or halide with moments into a metal.", "r²SCAN can give a metal moments that are too large, or that the real one lacks, and can choose the wrong order."], "caution": "The crystal's structure or ground state is in some doubt; see the notes after the results.", "structure": {"cell": {"a": 10.2, "c": 13.001}, "sites": [["K", "6a", 0, 0, 0.25], ["K", "18e", 0.3488, 0, 0.25], ["I", "6b", 0, 0, 0], ["O", "36f", 0.0167, 0.159, 0.4165]], "relaxed_in": "r²SCAN", "starting_structure": "a calculated one from the Alexandria database"}, "values": {"filled_shells": {"K 3p": {"electrons_per_atom": 6.0, "centre_eV": -11.97, "lower_mark_eV": -12.2, "upper_mark_eV": -11.8}, "I 5p": {"electrons_per_atom": 1.4, "centre_eV": -5.48, "lower_mark_eV": -5.6, "upper_mark_eV": -5.4}, "O 2p": {"electrons_per_atom": 5.0, "centre_eV": -1.86, "lower_mark_eV": -5.0, "upper_mark_eV": -0.4}}, "states_at_the_fermi_level_per_eV_per_atom": 0.52, "mean_states_per_eV_per_atom_in_ranges_from_the_fermi_level": {"−1.5 to 0 eV": 0.87, "−0.3 to 0 eV": 0.6, "0 to 0.3 eV": 0.32, "0 to 1.5 eV": 0.065}, "shares_at_the_fermi_level_percent": {"O 2p": 98, "the rest": 2}, "states_at_the_fermi_level_per_eV_per_atom_of_its_element": {"I 5p": 0.001, "O 2p": 0.94}}, "ground_state": {"method": "r²SCAN", "program": "our DFT code", "energy_above_hull_meV_per_atom": 39, "magnetic_order": "ferromagnetic", "kind_of_order_is_decided_in_this_method": false}, "notes_on_the_results": {"notes": ["Within 1.5 eV of the Fermi level the density of states, per eV and atom and averaged over about 0.1 eV, is highest (1.55) at −1.20 eV. It stays above half of that from −2.03 to −0.88 eV, which reaches beyond those 1.5 eV. Within 1.5 eV of the Fermi level it is lowest (0.000) at the upper end of that range.", "The remaining notes are on the crystal's structure and ground state.", "The magnetic order is undecided, since the lowest states are too close to rank with confidence.", "The ground state's Fermi level lies about 0.2 eV below a gap of about 2.9 eV, with 2 holes between them for every 22 atoms."]}, "run_times": {"this_property": ["Our DFT code, r²SCAN single point with density of states (22 atoms, 5×5×5 k-mesh, 9×9×9 k-mesh for the density of states, spin-polarised): 2.0 min on 16 vCPUs (Intel Xeon)."]}}